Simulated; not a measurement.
{"formula": "C14H14N12O6Zn", "space_group": "P-1", "property": "point defect", "of": {"defect": "Cl on O's site", "site_is_one_of": [["O", "2i", 0.0553, 0.7741, 0.0635], ["O", "2i", 0.3107, 0.1684, 0.0032], ["O", "2i", 0.3739, 0.9328, 0.1838]]}, "method": {"name": "r²SCAN+rVV10 supercell at one k-point, searched from several starting structures in PBEsol, corrected for its size, and set against HSE06's band edges", "program": "VASP 6.6.1, with our DFT code for the band edges and the permittivity, and pydefect 0.10.1 for the correction"}, "notes": ["Charges from +1 to −1 were calculated, in a supercell of 141 atoms whose images lie 11.2 Å apart. There, at one mean-value k-point, away from Γ, VASP relaxed eleven defect structures with PBEsol, and then, with r²SCAN+rVV10, the best at each charge that the defect held. A relaxation stops, often at its first step in the second functional, once it is predicted to gain under 4 meV more in the first or 8 meV in the second, and that gain is counted. One that runs out of steps may have up to 50 meV left. The size correction (after Kumagai and Oba) uses a static permittivity of 3.0 to 4.7 by axis.", "Only the nearest neighbours are listed, so longer bonds may be left out.", "The remaining notes are on the crystal's structure and ground state.", "The gap in r²SCAN+rVV10 is typically 20 to 30% too narrow, by our tests."], "caution": "Some of these results are doubtful; see the notes after them.", "values": {"stable_charges": null, "transition_levels": null, "formation_energy_with_fermi_level_at_valence_band_top_eV": null, "formation_energy_with_fermi_level_in_mid_gap_eV": null}, "structure": {"cell": {"a": 7.336, "b": 7.934, "c": 8.598, "alpha": 90.79, "beta": 95.72, "gamma": 115.65}, "sites": [["Zn", "1a", 0, 0, 0], ["C", "2i", 0.1553, 0.2563, 0.4936], ["C", "2i", 0.1636, 0.8841, 0.7275], ["C", "2i", 0.1699, 0.7959, 0.5887], ["C", "2i", 0.1616, 0.164, 0.3561], ["C", "2i", 0.1993, 0.5989, 0.1982], ["C", "2i", 0.2153, 0.7873, 0.1438], ["C", "2i", 0.3308, 0.3354, 0.6133], ["O", "2i", 0.0553, 0.7741, 0.0635], ["O", "2i", 0.3107, 0.1684, 0.0032], ["O", "2i", 0.3739, 0.9328, 0.1838], ["N", "2i", 0.0106, 0.723, 0.4793], ["N", "2i", 0.0029, 0.0973, 0.245], ["N", "2i", 0.3517, 0.4566, 0.7333], ["N", "2i", 0.3931, 0.6037, 0.2583], ["N", "2i", 0.4735, 0.5074, 0.1868], ["N", "2i", 0.491, 0.2967, 0.6158], ["H", "2i", 0.0993, 0.5625, 0.2908], ["H", "2i", 0.1335, 0.4911, 0.1021], ["H", "2i", 0.2944, 0.9428, 0.8153], ["H", "2i", 0.2948, 0.1446, 0.3349], ["H", "2i", 0.3067, 0.7837, 0.5658], ["H", "2i", 0.359, 0.2957, 1.0497], ["H", "2i", 0.3649, 0.1005, 0.0764]], "relaxed_in": "r²SCAN+rVV10", "starting_structure": "a measured one from the Crystallography Open Database"}, "ground_state": {"method": "r²SCAN+rVV10", "program": "our DFT code", "energy_above_hull_meV_per_atom": 254, "magnetic_order": "none"}, "notes_on_the_results": {"notes": ["The band edges are HSE06's, by our DFT code, 4.1 eV apart. Aligned by the mean electrostatic potential, HSE06's valence-band top lies 0.68 eV below r²SCAN+rVV10's, and its conduction-band bottom 0.49 eV above r²SCAN+rVV10's, whose gap is 2.98 eV with the supercell's settings. Unless it is said below, a deep level stays put while those edges move, so its depth changes by that edge's shift.", "The defect's levels aren't settled, since at a charge of −1 a run didn't finish or didn't settle.", "The study goes on without counting those runs of the defect, so none of the numbers below is settled. That leaves no calculated state at a charge of −1, though one there may be stable. It may lie far lower, so any formation energy below may be far too high, and any charge beyond those that were calculated is a guess. As the Fermi level rises through the gap, the defect's charge goes from +1 to 0. (+1/0) lies 3.64 eV above the valence-band top and 0.50 eV below the conduction-band bottom. At a charge of 0 the electron has a wide orbital made of the band's own states, so that electron's energy is counted from the conduction-band bottom, and moves with it from r²SCAN to HSE06.", "At a charge of +1, it has 1 C at 1.75 Å, where O had 1 C at 1.26 Å, and lies 0.6 Å off the site. At a charge of 0, with one unpaired electron and 35% of the atoms' spin on two N and one C, it has 1 C at 1.75 Å, where O had 1 C at 1.26 Å, and lies 0.6 Å off the site.", "Formation energy, not settled: 2.23 eV with the Fermi level in mid-gap (0.16 eV at the valence-band top and 3.80 eV at the conduction-band bottom), with chemical potentials, counted from the elements at 0 K, of −1.93 eV for Cl and −2.29 eV for O, in equilibrium with elemental C, solid C₃H₆N₆, solid NH₄CH₂O₂N from the Materials Project and solid NH₄Cl from the Materials Project. By these energies the crystal can't form from H₂, N₂ and O₂ at 1000 K and 1 bar (−0.71 eV for H, −1.03 eV for N and −1.10 eV for O), so, of the growths that its competing phases allow, the one that needs the least of those gases is taken, whether or not it is the best. These energies put the crystal 250 meV per atom above its competing phases of other formulas, so it is taken as level with them, which narrows the chemical potentials' range or fixes them.", "At a charge of 0 the defect can capture a hole from the valence-band top, which frees 3.64 eV. Its luminescence isn't settled, since its levels aren't, so these numbers are only for information. The atoms then move, by 1.1 amu^½ Å in mass-weighted distance, and give 0.22 eV to phonons, so the emission peaks at 3.42 eV. Of that relaxation, 0.13 eV is the correction for the cell's size, mostly for the ions' polarisation beyond it. The motion and its forces are only those within the cell. By the forces that set off that motion, the phonons' mean energy is 128 meV, and so the Huang–Rhys factor is 1.7. That makes the band 0.40 eV wide at half its height in the cold, and 0.40 eV at 300 K. The two states' parabolas cross 13.1 eV up, which is the classical barrier to capture without light. Any error in HSE06's gap passes into these energies.", "At a charge of −1 at least one starting structure didn't settle, or rearranged the whole cell, and is left out. It didn't settle on every site, so a lower one may have been missed. At a charge of −1 the extra electrons spread widely from each of the search's usual starting structures that settled in PBEsol, whose conduction band lies too low. A DX centre isn't ruled out.", "The remaining notes are on the crystal's structure and ground state.", "Its volume ends 7% smaller than in the measured structure from which it began. The calculation leaves out thermal and zero-point expansion."], "on_the_method": {"known_error": "Twenty donors' levels were 0.15 eV from measured ones on average, but the seven deeper than 0.1 eV were 0.4 off and the worst 1.4; formation energies were 0.5 eV off for Schottky and Frenkel pairs, nearly all in halides, and a like calculation of neutral oxygen vacancies was 0.8 eV off."}}, "run_times": {"this_property": ["Our DFT code, r²SCAN single point, 2 runs (47 atoms): 8 s (3×3×3 k-mesh) and 25 s (100 k-points) on 16 vCPUs (AMD EPYC).", "Our DFT code, r²SCAN single point with band energies, 3 runs (47 atoms, 3×3×3 k-mesh): from 10 s (bands at 15 k-points) to 32 s (bands at 108 k-points) on 16 vCPUs (AMD EPYC), summing to 63 s.", "Our DFT code, HSE06 single point with band energies (47 atoms, 18 k-points, bands at 4 k-points): 4.7 min on 16 vCPUs (Intel Xeon).", "Our DFT code, r²SCAN single point with band energies (47 atoms, 48 k-points, bands at 4 k-points): 6 s on 16 vCPUs (AMD EPYC).", "Our DFT code, r²SCAN DFPT Γ-point phonons, permittivity and Born charges with their ground state (47 atoms, 3×3×3 k-mesh, further k-points of its own for the field's response): 2.8 min on 16 vCPUs (Intel Xeon).", "pydefect, finite-size charge corrections, 9 runs: 2 to 3 s each on 4 vCPUs, summing to 24 s.", "Its runs, timed or not, include those on the perfect crystal, and any on an element, but not those behind its hull of competing phases."]}}